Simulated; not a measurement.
{"formula": "MgCdO2", "space_group": "R3m", "property": "point defect", "of": {"defect": "Cl on O's site", "site": ["O", "3a", 0, 0, 0.3676]}, "method": {"name": "HSE06 supercell at one k-point, with the atoms held where r²SCAN left them after a search in PBEsol, and corrected for its size", "program": "VASP 6.6.1, with our DFT code for the band gap and the permittivities, and pydefect 0.10.1 for the correction"}, "notes": ["Charges from +1 to −1 were calculated, in a supercell of 64 atoms whose images lie 9.6 Å apart. There, at one mean-value k-point, away from Γ, VASP relaxed eleven defect structures with PBEsol, and then, with r²SCAN, the best at each charge that the defect held. A relaxation stops, often at its first step in the second functional, once it is predicted to gain under 4 meV more in the first or 8 meV in the second, and that gain is counted. One that runs out of steps may have up to 50 meV left. The size correction (after Kumagai and Oba) uses a static permittivity of 7.1 to 8.0 by axis. Of two sites it is on the one that is lowest at a charge of +1, by 0.02 eV in PBEsol. Its other charges were started only there, and on another site its levels may differ.", "Only the nearest neighbours are listed, so longer bonds may be left out.", "A shallow level's depth isn't the hybrid's own, since the model takes its mass and permittivity from the study in r²SCAN.", "The remaining notes are on the crystal's structure and ground state.", "The gap of an oxide of Zn, Cd, In or tetravalent Sn in r²SCAN is often half the real one."], "caution": "Some of these results are doubtful; see the notes after them.", "values": {"host_band_gap_eV": 2.17, "stable_charges": [1, 0], "transition_levels": [{"charges": "+1/0", "above_valence_band_eV": 2.11, "below_conduction_band_eV": 0.06, "kind": "shallow donor"}]}, "structure": {"cell": {"a": 3.37, "c": 17.02}, "sites": [["Mg", "3a", 0, 0, 0], ["Cd", "3a", 0, 0, 0.4965], ["O", "3a", 0, 0, 0.3676], ["O", "3a", 0, 0, 0.8858]], "relaxed_in": "r²SCAN", "starting_structure": "a calculated one from the Alexandria database"}, "ground_state": {"method": "r²SCAN", "program": "our DFT code", "energy_above_hull_meV_per_atom": 153, "magnetic_order": "none"}, "notes_on_the_results": {"notes": ["VASP then ran HSE06 on two of the defect's structures and on the perfect cell, with the atoms held. Those are the states that were stable in r²SCAN or might become so, and the hybrid hasn't tested any other charge. The valence-band top is the perfect cell's highest level, moved by r²SCAN's step from its k-point to the true top, and the gap of 2.2 eV is HSE06's by our DFT code.", "As the Fermi level rises through the gap, the defect's charge goes from +1 to 0. (+1/0) is shallow: no deeper state of its electron was found, and a hydrogen-like model with a calculated band mass of 0.26 free-electron masses binds it by roughly 0.059 eV. No negative state was found to be stable in the gap.", "Counting from the valence-band top, the study from r²SCAN's energies, in the same gap, has (+1/0) shallow, about 0.059 eV from the conduction-band bottom by a hydrogen-like model.", "At a charge of +1, it has 3 Mg at 2.47 Å and 1 Cd at 2.60 Å, where O had 3 Mg at 2.03 Å and 1 Cd at 2.19 Å.", "In HSE06 some of the charge is in a band at a charge of 0, so that state is left out.", "At a charge of −1 the extra electrons spread widely from each of the search's usual starting structures that settled in PBEsol, whose conduction band lies too low. So four distorted starting structures were relaxed again at a k-point where that band lies 1.06 eV higher. None gave a settled structure with those electrons localised in the gap. A DX centre isn't ruled out.", "These further numbers aren't settled. A state at a charge of 0 isn't counted, since some of the charge is in a band. If it is counted, then by HSE06's own states, at +1 and 0, (+1/0) lies 0.38 eV inside the conduction band. The energy of so spread an electron depends on the cell. At its one k-point, the perfect crystal's lowest empty level lies 0.74 eV above the conduction-band bottom, and the electron gains up to 0.15 eV by exchange with itself.", "The remaining notes are on the crystal's structure and ground state.", "Another structure of this formula, one from OQMD in space group R-3m, lies 95 meV per atom below the crystal."], "on_the_method": {"known_error": "Twenty donors' levels were 0.13 eV from measured ones on average, but the eight deeper than 0.1 eV were 0.3 off and the worst 1.2."}}, "run_times": {"this_property": ["Our DFT code, r²SCAN single point (4 atoms, 196 k-points): 5 s on 4 vCPUs (Intel Xeon).", "Our DFT code, HSE06 single point (4 atoms, 256 k-points): 11 s on 16 vCPUs (Intel Xeon).", "Our DFT code, r²SCAN single point with band energies (4 atoms, 432 k-points, bands at 4 k-points): 5 s on 4 vCPUs (Intel Xeon).", "Our DFT code, r²SCAN DFPT Γ-point phonons, permittivity and Born charges with their ground state (4 atoms, 500 k-points, further k-points of its own for the field's response): 18 s on 16 vCPUs (Intel Xeon).", "pydefect, finite-size charge corrections, 11 runs: 2 to 3 s each on 4 vCPUs (AMD EPYC), summing to 30 s.", "Its runs, timed or not, include those on the perfect crystal, and the semilocal search for the defect's structures."]}}